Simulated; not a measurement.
{"material": "amorphous Si₇₇H₂₃ at 2.113 g/cm³", "nominal_atomic_percent": {"H": 23.0, "Si": 77.0}, "how_its_cells_were_made": "Learned potentials (NEPs) cooled 6 melts of about 122 atoms (starting temperature 2000 to 2300 K) at 4.8 to 300 K/ps, at the stated density. Of several coolings of each, the amorphous one of lowest energy was annealed by the learned potential PET-MAD. The amorphous ones were 5 from NEP89 and 1 from the NEP fitted to PBEsol. VASP, in r²SCAN+rVV10 without spin, then relaxed each glass's atoms at 0 K. Springs hindered gas molecules from forming while it was hot. The density is an input. So fast a quench leaves far more dangling bonds than a real film has, and the composition may really crystallise or unmix.", "cell": "Number 3 of 6. One cell's values scatter about the glass's.", "atoms_in_the_cell": {"H": 28, "Si": 93}, "structure": {"method": "A learned potential's quench, last relaxed in r²SCAN+rVV10 by our DFT code.", "cubic_cell_side_angstrom": 12.754, "positions_angstrom": {"H": [[9.95, 6.48, 11.88], [8.97, 5.78, 3.42], [10.89, 6.23, 2.0], [10.47, 8.81, 1.35], [7.21, 6.15, 11.5], [12.37, 10.19, 10.29], [8.49, 7.86, 11.17], [2.19, 6.25, 0.98], [2.02, 7.28, 2.86], [12.56, 5.92, 4.71], [2.39, 4.59, 3.97], [2.13, 2.97, 1.85], [4.21, 3.99, 2.92], [5.85, 4.19, 0.42], [12.47, 9.19, 3.82], [0.26, 3.92, 3.11], [1.41, 0.07, 4.65], [8.86, 7.07, 1.38], [10.66, 8.56, 10.92], [6.66, 6.33, 1.03], [4.15, 7.68, 1.36], [4.03, 3.16, 0.37], [0.77, 8.5, 1.28], [4.93, 5.4, 12.62], [4.97, 6.19, 2.75], [11.86, 4.65, 12.72], [11.11, 7.63, 4.75], [12.45, 7.94, 8.2]], "Si": [[4.67, 2.78, 8.99], [2.71, 2.51, 0.57], [2.91, 10.99, 9.65], [6.73, 1.16, 0.24], [7.62, 1.21, 5.1], [9.81, 5.89, 7.06], [4.04, 0.85, 3.08], [6.08, 12.43, 8.4], [4.43, 8.02, 11.13], [2.63, 1.99, 9.8], [10.31, 2.99, 9.39], [1.96, 6.08, 12.26], [10.31, 7.15, 10.59], [11.37, 12.06, 4.15], [10.3, 7.91, 5.97], [8.51, 9.07, 5.07], [8.09, 9.28, 11.05], [7.91, 1.53, 11.1], [11.89, 9.08, 7.41], [6.8, 8.38, 3.65], [11.16, 0.95, 9.97], [4.6, 2.28, 6.72], [5.16, 11.31, 10.18], [11.48, 2.55, 5.65], [1.09, 1.81, 8.05], [4.77, 5.43, 5.66], [3.09, 0.18, 0.34], [5.19, 12.27, 12.39], [8.68, 6.65, 8.95], [8.89, 3.85, 0.83], [12.31, 12.68, 8.2], [10.15, 11.92, 0.43], [8.37, 4.13, 6.13], [7.42, 5.23, 10.34], [7.67, 12.24, 3.51], [4.55, 9.88, 6.4], [5.48, 10.45, 1.0], [6.1, 3.44, 5.38], [6.6, 3.24, 1.27], [9.49, 5.74, 2.03], [0.08, 0.88, 11.55], [1.5, 9.22, 0.2], [7.59, 9.59, 0.48], [9.47, 12.57, 11.05], [1.1, 7.88, 11.0], [8.46, 0.4, 1.56], [4.12, 5.77, 11.43], [3.51, 8.03, 7.52], [4.9, 7.05, 3.98], [1.31, 2.83, 11.52], [9.37, 2.72, 4.58], [6.71, 1.74, 9.17], [2.4, 2.52, 6.21], [2.07, 1.36, 4.25], [12.35, 12.66, 0.83], [1.91, 8.06, 5.86], [11.55, 10.6, 9.1], [11.66, 1.13, 2.63], [0.32, 10.49, 4.25], [0.18, 2.61, 3.81], [2.12, 12.75, 10.9], [4.6, 12.71, 6.55], [5.25, 2.95, 3.21], [4.23, 11.43, 4.42], [5.15, 6.43, 7.72], [1.57, 11.36, 1.18], [9.6, 10.01, 1.59], [12.37, 6.3, 9.98], [2.87, 11.34, 7.37], [12.13, 5.58, 7.74], [2.84, 8.18, 3.73], [6.96, 9.7, 6.69], [3.85, 8.83, 0.46], [6.02, 10.62, 3.23], [8.93, 3.64, 11.21], [2.39, 10.47, 3.24], [8.03, 11.37, 7.88], [8.94, 0.46, 6.83], [11.16, 0.32, 6.23], [12.05, 3.32, 7.83], [9.44, 10.79, 3.79], [8.54, 2.52, 7.92], [6.07, 9.15, 10.06], [0.16, 4.78, 11.66], [2.5, 4.73, 5.46], [7.3, 7.58, 1.52], [2.76, 8.68, 9.66], [0.69, 6.12, 5.9], [0.99, 10.12, 6.42], [5.18, 4.95, 9.54], [9.66, 2.24, 2.31], [6.87, 7.95, 8.2], [9.29, 10.73, 9.71]]}}, "density": {"method": "It's an input.", "g_per_cm3": 2.11}, "pressure": {"method": "The static pressure at that density, in r²SCAN+rVV10 by our DFT code.", "known_error": "It was within 1.5 GPa of VASP's in 19 films. It depends on the quench, and isn't a prediction of a deposited film's stress.", "gpa": 3.0}, "thermal_conductivity": {"method": "Calculated by the harmonic theory of Allen and Feldman, in r²SCAN+rVV10 without spin, by our plane-wave PAW DFT code. That relaxed the cell's atoms again at its volume, to 0.003 eV/Å, and found its force constants by perturbation theory, at 500 eV and the k-point (¼, ¼, ¼). They were interpolated to 4×4×4 wavevectors. The long-ranged forces of the Born charges are left out in this cell, where the filled and empty levels at that k-point, which may be a defect's, lie within 0.5 eV, and the levels there are smeared by 0.05 eV. A mode's diffusivity sums its couplings to the others by the heat flux, and we gave that sum's delta function a Gaussian's standard deviation of 1.1 meV, which is four spacings of the lower half of the modes. The modes have Bose–Einstein statistics, and the structure is frozen at every temperature. Anharmonicity, the long free paths of sound waves, any electrons' heat and a film's interfaces are left out.", "known_error": "It failed its check, and can read far too low. For 17 films of silicon nitride, silicon and carbon at room temperature, it gave a median 0.7 of the measured value, and 0.4 to 1.0 for eight in ten. It told them apart no better than one constant does. Hydrogenated silicon came out at a third of the measured value, and a bulk diamond-like carbon at under a tenth. Three carbon films read 0.8 to 1.5 at room temperature, and 0.4 to 0.9 at 100 K.", "at_300_k_w_per_m_k": 0.532, "along_x_y_and_z_at_300_k_w_per_m_k": [0.57, 0.498, 0.527], "by_temperature_w_per_m_k": {"100 K": 0.329, "150 K": 0.422, "200 K": 0.477, "250 K": 0.511, "300 K": 0.532, "400 K": 0.556, "500 K": 0.568, "600 K": 0.576}}, "run_times": ["r²SCAN+rVV10 relaxation, perturbation theory and Allen–Feldman sums in our DFT code (121 atoms): 1,754 s on 16 vCPUs (AMD EPYC)."]}